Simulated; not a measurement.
{"material": "ZnS with Cd on 16.7% of the cation sites, stress-free", "wanted": "its permittivity, stiffness and piezoelectric constants", "series": ["Wurtzites with 8 Cd on cation sites, in a cell of 48 formula units, stress-free: the host changes", "ZnS with 8 X on cation sites, in a cell of 48 formula units, stress-free: the element X changes", "ZnS with n Cd on cation sites, in a cell of 48 formula units, stress-free: the number n changes"], "method": "Plane-wave PAW DFT in our DFT code, at 0 K, in a neutral periodic cell of 48 formula units, Zn40Cd8S48, with a smooth cutoff centred at 570 eV (510 in HSE06). Structures were searched with the learned potential PET-MAD, and relaxed on the forces of r²SCAN+rVV10. The cations are in one fixed quasi-random arrangement. The cell's a and c are relaxed, and it keeps its hexagonal shape. Values in r²SCAN, PBEsol, LDA and HSE06 are each relaxed again in that functional, on its own lattice. Gaps are between the last filled and the first empty level on four k-points that include Γ, after a search for lower electronic states. Optical permittivities and Born charges are by perturbation theory, on k-points that our DFT code refines. The ions' harmonic response, the stiffness and the Berry phases are by finite differences on a shifted 2×2×2 k-mesh, and in HSE06 on those four points.", "definitions": "Permittivities are relative and at fixed strain, stiffnesses are at fixed field, and piezoelectric constants are the proper ones. All are those of one domain, with no part from moving walls, hopping defects or a change of phase. Axis 3 is c, from a cation to the anion that it bonds along c, and the tensors are averaged about it. d33f = e33/C33 and e31f = e31 − e33·C13/C33 are a clamped film's, kt² = e33²/(e33² + ε₀·ε33·C33), and the sound speed is the longitudinal one at open circuit. The effective polar frequency is that at which one vibration with all the Born charges' strength would give the ions' part of the permittivity. The shifts are means along axis 3, for a field or a strain along it, and linearity is tested only there. Coordinations are Hoppe's effective ones.", "known_errors": ["Mean errors of r²SCAN+rVV10 against measurements at room temperature, with marks that were set beforehand: undoped wurtzites' stiffness, 5% on 15 values (mark 10%); undoped wurtzites' piezoelectric constants, 17% on 6 values (mark 20%); undoped wurtzites' static permittivity, 8% on 5 values (mark 15%); d33 in wurtzite alloys other than AlScN, 57% on 4 values (mark 30%), which misses; their gain in d33, 37% on 6 changes with doping (mark 50%); wurtzites' optical permittivity, 12% on 11 values (mark 10%) and 37% on 5 changes with doping (mark 50%), which misses.", "Most alloys' measured values are films' or resonators', and laboratories differ by up to about half, so that error may not all be the method's. Strained films, GaN's piezoelectric constants and hosts other than AlN, GaN and ZnO weren't checked against measurements.", "Against denser k-meshes, in three alloys, the semilocal permittivities, stiffnesses and e33 moved by 0.2% at most, and the shears' e by under 2%.", "In 8 polar cells VASP, along our DFT code's patterns of shifts, differed on average by 12.6% in the ions' part of ε33, 1.2% in e33 and 0.3% in C33.", "In 12 nitride alloys, the standard deviation between two or three quasi-random arrangements was 0 to 8% in e33, 1 to 12% in d33f and 0 to 5% in ε33."], "phases": {"wurtzite": {"static_permittivity_33": {"r²SCAN+rVV10": 8.82, "r²SCAN": 8.96, "PBEsol": 9.43, "LDA": 9.21, "HSE06": 8.78}, "static_permittivity_11": {"r²SCAN+rVV10": 8.33, "r²SCAN": 8.43, "PBEsol": 8.87, "LDA": 8.69, "HSE06": 8.24}, "optical_permittivity_33": {"r²SCAN+rVV10": 5.53, "r²SCAN": 5.47, "PBEsol": 6.17, "LDA": 6.27, "HSE06": 5.18}, "optical_permittivity_11": {"r²SCAN+rVV10": 5.42, "r²SCAN": 5.37, "PBEsol": 6.04, "LDA": 6.14, "HSE06": 5.09}, "e33_C_per_m2": {"r²SCAN+rVV10": 0.28, "r²SCAN": 0.23, "PBEsol": 0.23, "LDA": 0.25, "HSE06": 0.21}, "e31_C_per_m2": {"r²SCAN+rVV10": -0.2, "r²SCAN": -0.17, "PBEsol": -0.17, "LDA": -0.19, "HSE06": -0.15}, "e15_C_per_m2": {"r²SCAN+rVV10": -0.15, "r²SCAN": -0.13, "PBEsol": -0.12, "LDA": -0.13, "HSE06": -0.11}, "d33_pm_per_V": {"r²SCAN+rVV10": 3.3, "r²SCAN": 2.8, "PBEsol": 2.8, "LDA": 2.9, "HSE06": 2.6}, "d31_pm_per_V": {"r²SCAN+rVV10": -2.0, "r²SCAN": -1.7, "PBEsol": -1.7, "LDA": -1.8, "HSE06": -1.5}, "d15_pm_per_V": {"r²SCAN+rVV10": -5.9, "r²SCAN": -4.8, "PBEsol": -4.6, "LDA": -4.7, "HSE06": -4.2}, "d33f_pm_per_V": {"r²SCAN+rVV10": 1.97, "r²SCAN": 1.64, "PBEsol": 1.65, "LDA": 1.66, "HSE06": 1.56}, "e31f_C_per_m2": {"r²SCAN+rVV10": -0.29, "r²SCAN": -0.24, "PBEsol": -0.25, "LDA": -0.27, "HSE06": -0.22}, "thickness_coupling_kt2_percent": {"r²SCAN+rVV10": 0.7, "r²SCAN": 0.5, "PBEsol": 0.4, "LDA": 0.5, "HSE06": 0.4}, "C33_GPa": {"r²SCAN+rVV10": 141, "r²SCAN": 138, "PBEsol": 137, "LDA": 150, "HSE06": 132}, "C11_GPa": {"r²SCAN+rVV10": 119, "r²SCAN": 117, "PBEsol": 117, "LDA": 127, "HSE06": 114}, "C12_GPa": {"r²SCAN+rVV10": 61, "r²SCAN": 57, "PBEsol": 58, "LDA": 64, "HSE06": 55}, "C13_GPa": {"r²SCAN+rVV10": 49, "r²SCAN": 45, "PBEsol": 47, "LDA": 52, "HSE06": 43}, "C44_GPa": {"r²SCAN+rVV10": 26, "r²SCAN": 26, "PBEsol": 26, "LDA": 27, "HSE06": 26}, "sound_speed_along_c_km_per_s": {"r²SCAN+rVV10": 5.73, "r²SCAN": 5.69, "PBEsol": 5.62, "LDA": 5.79, "HSE06": 5.61}, "gap_eV": {"r²SCAN+rVV10": 2.48, "r²SCAN": 2.49, "PBEsol": 1.89, "LDA": 1.9, "HSE06": 3.07}, "lattice_constants_A": {"r²SCAN+rVV10": [3.848, 6.307], "r²SCAN": [3.865, 6.332], "PBEsol": [3.837, 6.289], "LDA": [3.793, 6.223], "HSE06": [3.889, 6.358]}, "what_explains_them_in_r²SCAN+rVV10": {"c_over_a": 1.639, "mean_u": 0.3745, "least_and_most_buckling_of_a_column_A": [0.64, 0.84], "volume_per_cation_site_A3": 40.44, "density_g_per_cm3": 4.323, "by_element": {"Zn": {"coordination": 4.0, "bond_A": 2.333, "bader_charge_e": 0.97, "born_charge_11_33_e": [1.95, 2.04], "shift_against_S_pm_per_MV_per_cm": 0.34, "shift_against_S_pm_per_percent_of_strain": 1.01}, "Cd": {"coordination": 4.0, "bond_A": 2.504, "bader_charge_e": 0.93, "born_charge_11_33_e": [2.05, 2.15], "shift_against_S_pm_per_MV_per_cm": 0.45, "shift_against_S_pm_per_percent_of_strain": 2.15}, "S": {"coordination": 3.9, "bond_A": 2.353, "bader_charge_e": -0.97, "born_charge_11_33_e": [-1.96, -2.06]}}, "effective_polar_frequency_11_33_per_cm": [271, 266], "ions'_part_of_the_permittivity_33": {"linear": 3.3, "between fields of ±1 MV/cm": 3.3}, "with_the_ions_clamped": {"e33_C_per_m2": -0.71, "C33_GPa": 176}, "ions'_part_of_e33_C_per_m2": {"linear": 0.99, "between strains of ±0.5%": 0.99}}, "second_code": {"method": "VASP 6.6.1, in r²SCAN+rVV10 at 600 eV on a shifted 2×2×2 k-mesh, from its own forces, stresses and Berry phases at our DFT code's structure, with the ions free only along our DFT code's patterns of shifts", "ions'_part_of_the_permittivity_33": {"our DFT code": 3.3, "VASP": 3.31}, "e33_C_per_m2": {"our DFT code": 0.28, "VASP": 0.28}, "C33_GPa": {"our DFT code": 141, "VASP": 142}}}}, "changes": {"from": "ZnS, stress-free", "the wurtzite phase's static permittivity along c": {"r²SCAN+rVV10": 0.19, "r²SCAN": 0.2, "PBEsol": 0.23, "LDA": 0.22, "HSE06": 0.17, "methods_agree_on_the_sign": "yes"}, "the wurtzite phase's e33, in C/m²": {"r²SCAN+rVV10": 0.07, "r²SCAN": 0.07, "PBEsol": 0.06, "LDA": 0.06, "HSE06": 0.05, "methods_agree_on_the_sign": "yes"}, "the wurtzite phase's d33 with its plane clamped, in pm/V": {"r²SCAN+rVV10": 0.62, "r²SCAN": 0.58, "PBEsol": 0.52, "LDA": 0.49, "HSE06": 0.48, "methods_agree_on_the_sign": "yes"}, "the wurtzite phase's thickness coupling kt², in %": {"r²SCAN+rVV10": 0.3, "r²SCAN": 0.3, "PBEsol": 0.2, "LDA": 0.2, "HSE06": 0.2, "methods_agree_on_the_sign": "yes"}, "the wurtzite phase's C33, in GPa": {"r²SCAN+rVV10": -14, "r²SCAN": -14, "PBEsol": -13, "LDA": -14, "HSE06": -11, "methods_agree_on_the_sign": "yes"}}, "r²SCAN+rVV10_structure_of_the_wurtzite_phase": {"cell_A": [[11.544, 0.0, 0.0], [0.0, 13.33, 0.0], [0.0, 0.0, 12.614]], "fractional_positions": {"Zn": "0.0010 0.0007 0.9994; 0.1645 0.2479 0.9991; 0.9996 0.1643 0.2500; 0.1623 0.4115 0.2474; 0.9965 0.0007 0.4994; 0.1617 0.2496 0.5004; 0.9986 0.1670 0.7495; 0.1609 0.4114 0.7529; 0.0022 0.5007 0.9969; 0.1629 0.7520 0.9999; 0.0016 0.6697 0.2506; 0.1636 0.9207 0.2465; 0.9981 0.5009 0.5040; 0.1592 0.7534 0.4996; 0.9985 0.6665 0.7498; 0.1608 0.9201 0.7530; 0.3305 0.0009 0.0006; 0.4990 0.2499 0.0025; 0.3304 0.1687 0.2467; 0.5018 0.4076 0.2482; 0.5033 0.2474 0.4962; 0.3303 0.1647 0.7526; 0.3295 0.4958 0.0051; 0.5000 0.7500 0.9967; 0.4991 0.9228 0.2507; 0.5053 0.7537 0.5045; 0.5020 0.9203 0.7498; 0.8347 0.2511 0.9965; 0.6687 0.1646 0.2529; 0.6716 0.9998 0.5006; 0.8345 0.2486 0.5030; 0.6692 0.1652 0.7465; 0.8368 0.4172 0.7512; 0.6671 0.5003 0.9966; 0.8376 0.7485 0.9969; 0.8375 0.9176 0.2524; 0.6708 0.4997 0.5049; 0.8360 0.7496 0.5024; 0.6721 0.6702 0.7519; 0.8371 0.9165 0.7467", "Cd": "0.3316 0.0023 0.4990; 0.5027 0.4095 0.7512; 0.3320 0.6665 0.2487; 0.3320 0.4967 0.4930; 0.3304 0.6710 0.7531; 0.6682 0.0009 0.9991; 0.8373 0.4152 0.2501; 0.6685 0.6697 0.2516", "S": "0.9988 0.0018 0.1847; 0.1628 0.2474 0.1845; 0.9978 0.1654 0.4362; 0.1511 0.4112 0.4316; 0.9990 0.0033 0.6849; 0.1652 0.2474 0.6867; 0.9993 0.1659 0.9351; 0.1654 0.4135 0.9381; 0.0108 0.5076 0.1813; 0.1572 0.7581 0.1835; 0.9985 0.6645 0.4364; 0.1543 0.9149 0.4308; 0.0012 0.5005 0.6892; 0.1534 0.7586 0.6842; 0.0020 0.6652 0.9343; 0.1657 0.9176 0.9381; 0.3316 0.0025 0.1877; 0.5019 0.2429 0.1875; 0.3312 0.1797 0.4312; 0.5146 0.4116 0.4338; 0.3305 0.9984 0.6976; 0.4987 0.2344 0.6804; 0.3329 0.1674 0.9387; 0.4980 0.4166 0.9489; 0.3329 0.4861 0.1905; 0.5002 0.7639 0.1793; 0.3334 0.6803 0.4478; 0.5110 0.9149 0.4350; 0.3218 0.4934 0.6910; 0.5111 0.7562 0.6884; 0.3305 0.6640 0.9526; 0.4894 0.9135 0.9334; 0.6696 0.9994 0.1976; 0.8337 0.2388 0.1814; 0.6705 0.1652 0.4383; 0.8344 0.4153 0.4485; 0.6702 0.9994 0.6874; 0.8339 0.2513 0.6884; 0.6659 0.1782 0.9308; 0.8352 0.4181 0.9376; 0.6574 0.4953 0.1799; 0.8444 0.7563 0.1818; 0.6685 0.6657 0.4493; 0.8345 0.9143 0.4382; 0.6766 0.5054 0.6891; 0.8360 0.7511 0.6873; 0.6681 0.6676 0.9377; 0.8445 0.9116 0.9311"}}, "run_times": ["one phase's search with PET-MAD, and its r²SCAN+rVV10 relaxations in our DFT code, 2 runs (96 atoms): 141 to 144 s each on 8 vCPUs (AMD EPYC).", "r²SCAN+rVV10 relaxations and responses to fields and strains, for 1 phase, in our DFT code (96 atoms): 161 s on one H100.", "the phases relaxed again in r²SCAN, in our DFT code, with steps from PET-MAD (96 atoms): 66 s on 8 vCPUs (Intel Xeon).", "r²SCAN relaxations and responses to fields and strains, for 1 phase, in our DFT code (96 atoms): 111 s on one H100.", "the phases relaxed again in PBEsol, in our DFT code, with steps from PET-MAD (96 atoms): 77 s on 8 vCPUs (AMD EPYC).", "PBEsol relaxations and responses to fields and strains, for 1 phase, in our DFT code (96 atoms): 3,029 s on 16 vCPUs (AMD EPYC).", "the phases relaxed again in LDA, in our DFT code, with steps from PET-MAD (96 atoms): 88 s on 8 vCPUs (Intel Xeon).", "LDA relaxations and responses to fields and strains, for 1 phase, in our DFT code (96 atoms): 82 s on one H100.", "HSE06 relaxations and responses to fields and strains, for 1 phase, in our DFT code (96 atoms): 326 s on one H100."]}